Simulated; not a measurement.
{"formula": "SrZnO2", "space_group": "P3_121", "property": "Seebeck coefficient against doping and temperature", "of": {"carriers": "electrons"}, "method": {"name": "Boltzmann equation at a constant relaxation time, on r²SCAN's bands with spin–orbit coupling", "program": "The DFT code and BoltzTraP2 26.3.1", "known_error": "In our only tests with gaps over 1 eV in r²SCAN, on three oxides and TiCoSb, whose gaps reach 2.2 eV, it fell short of all 14 measured coefficients, typically by a third."}, "notes": ["BoltzTraP2 interpolated the bands from 93 k-points that symmetry leaves distinct, and misses further points near the edges by about 1 meV.", "Each mass is that of one parabolic band with as many electrons and the same conductivity or Seebeck coefficient.", "The values without an axis are for grains of all orientations side by side.", "While one sign of carrier conducts, the coefficient depends on how the relaxation time changes with energy, and not on its length. The second set of values has scattering in proportion to the density of states, which in doped crystals missed measurements by more, nearly always falling short, and sometimes had the wrong sign.", "The highest power factor is sought among the dopings of 10¹⁷ to 10²¹ per cm³ that give the coefficient the carriers' own sign, and leave the Fermi level within 0.5 eV of the gap.", "Doping only moves the Fermi level in the static crystal's bands, which is crude at 10²¹ per cm³. Phonon drag and polarons are left out, and whether the crystal can be so doped or so heated isn't calculated.", "The remaining notes are on the crystal's structure and ground state.", "The gap in r²SCAN is typically 20 to 30% too narrow, by our tests."], "caution": "Some of these results are doubtful; see the notes after them.", "values": {"net_doping_per_cm3": [1e+18, 1e+19, 1e+20, 1e+21], "seebeck_coefficient_microvolt_per_K": {"300 K": [-369, -182, -54, null], "600 K": [-460, -265, -101, null], "900 K": [-513, -317, -140, null]}, "seebeck_coefficient_with_scattering_by_density_of_states_microvolt_per_K": {"300 K": [-320, -141, -33, null], "600 K": [-410, -218, -67, null], "900 K": [-462, -267, -98, null]}, "seebeck_coefficient_by_axis_microvolt_per_K": {"a": {"300 K": [-369, -182, -54, null], "600 K": [-460, -265, -101, null], "900 K": [-513, -317, -140, null]}, "c": {"300 K": [-369, -182, -54, null], "600 K": [-460, -265, -102, null], "900 K": [-513, -317, -140, null]}}, "conductivity_over_relaxation_time_1e18_per_ohm_m_s": {"300 K": [0.073, 0.72, 6.8, null], "600 K": [0.07, 0.7, 6.7, null], "900 K": [0.068, 0.68, 6.5, null]}, "conductivity_over_relaxation_time_by_axis_1e18_per_ohm_m_s": {"a": {"300 K": [0.071, 0.7, 6.6, null], "600 K": [0.069, 0.68, 6.5, null], "900 K": [0.067, 0.66, 6.4, null]}, "c": {"300 K": [0.076, 0.75, 7.1, null], "600 K": [0.074, 0.73, 7.0, null], "900 K": [0.071, 0.71, 6.8, null]}}, "fermi_level_above_the_conduction_band_bottom_eV": {"300 K": [-0.04, 0.03, 0.2, null], "600 K": [-0.15, -0.02, 0.18, null], "900 K": [-0.27, -0.08, 0.16, null]}, "conductivity_mass_in_electron_masses": {"300 K": [0.39, 0.39, 0.42, null], "600 K": [0.4, 0.4, 0.42, null], "900 K": [0.41, 0.42, 0.43, null]}, "seebeck_mass_in_electron_masses": {"300 K": [0.38, 0.38, 0.39, null], "600 K": [0.38, 0.39, 0.39, null], "900 K": [0.39, 0.39, 0.4, null]}, "highest_power_factor_over_relaxation_time_1e10_W_per_m_K2_s": {"300 K": 2.5, "600 K": 7.1, "900 K": 13}, "doping_at_that_power_factor_per_cm3": {"300 K": 2e+19, "600 K": 6e+19, "900 K": 1e+20}, "seebeck_coefficient_at_that_power_factor_microvolt_per_K": {"300 K": -134, "600 K": -133, "900 K": -135}, "gap_of_these_bands_eV": 2.73}, "structure": {"cell": {"a": 5.681, "c": 6.517}, "sites": [["Sr", "3a", 0.3485, 0, "1/3"], ["Zn", "3b", 0.4061, 0, "5/6"], ["O", "6c", 0.0986, 0.6866, 0.9464]], "relaxed_in": "r²SCAN", "starting_structure": "a calculated one from the Alexandria database"}, "ground_state": {"method": "r²SCAN", "program": "dft", "energy_above_hull_meV_per_atom": 27, "magnetic_order": "none"}, "notes_on_the_results": {"notes": ["The bands have a gap of 2.73 eV, against a gap of 2.74 eV without spin–orbit coupling.", "Within 0.3 eV of their bottom, the conduction bands have minima at Γ (one valley).", "A null Seebeck coefficient at one doping is where the Fermi level would lie over 0.5 eV beyond the gap, which wasn't calculated.", "The remaining notes are on the crystal's structure and ground state.", "The crystal lies 27 meV per atom above another structure of this formula, a measured one (COD 1540012) in space group Pnma."]}, "run_times": {"this_property": ["r²SCAN+SOC single point with band energies, 3 runs (12 atoms, 4×4×4 k-mesh): from 10 s (bands at 18 k-points) to 19 s (bands at 57 k-points) on 16 vCPUs (AMD EPYC), summing to 43 s.", "BoltzTraP2, band interpolation and Boltzmann transport (12 atoms, 20 bands, 93 irreducible k-points): 8 s on 4 vCPUs (Intel Xeon).", "BoltzTraP2, band interpolation and search for valleys (12 atoms, 20 bands, 93 irreducible k-points): 3 s on 4 vCPUs (Intel Xeon).", "Together these used 12 vCPU-minutes."]}}